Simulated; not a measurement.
{"formula": "Zn2MnSiO4(OH)2", "space_group": "P2_1/c", "property": "orbital make-up of the electronic states", "method": {"name": "r²SCAN+U (U = 1.7 eV on Mn), with Löwdin's projections of the states", "program": "our DFT code", "known_error": "In our tests on eleven compounds of Cr to Ni, VASP's U, which acts on other orbitals than our DFT code's, gave the d states 1 to 9 points more of the valence edge, in one made the lowest empty state another band's, and moved the d states' centre up by up to 0.4 eV and the anion's p down by up to 0.6 in the five where those were compared, while another choice of orbitals often changes a share by 10 to 60% of itself."}, "notes": ["Our DFT code projects the states on free atoms' orbitals, made orthogonal by Löwdin's method, and our own script averages over energy, so counts and shares are approximate.", "A shell's centre is the mean energy of the middle 80% of its filled states, over all its element's atoms, and its marks are the means around their 10% and 90% points. Its count includes its share of the bonds, so a formally empty shell has one too.", "What a shell has below the lowest energy that is counted, as in the 2s bands of N, O and F, is left out, so its count can be short.", "In our tests against measurement (in arXiv:1505.05245 and arXiv:2007.11150), r²SCAN put the d states of Zn and Cd 1.6 to 3.2 eV too high.", "Energies are from the valence-band top, and states are counted down to −12 eV, or −17 for Zn 3d. A shell may have gaps between its marks, so its centre is a mean and needn't be a level. Weight in a distant band can pull a mark far out, and the centre too.", "The U lowers the filled states of the shell that it acts on and raises the empty ones, so these figures depend on its size.", "The shares of the highest filled and the lowest empty state are means over any states that are degenerate with them. Those within 0.3 eV can differ, since a flatter band nearby can outweigh that state.", "The remaining notes are on the crystal's structure and ground state.", "In our tests on oxides of divalent Mn or Ni, the gap in r²SCAN with a U was mostly too narrow, by up to 1.8 eV.", "r²SCAN+U can choose the wrong magnetic order, or give one to a crystal that really has none."], "caution": "Some of these results are doubtful; see the notes after them.", "values": {"filled_shells": {"Zn 3d": {"electrons_per_atom": 9.9, "centre_eV": -5.91, "lower_mark_eV": -7.2, "upper_mark_eV": -3.6}, "Mn 3d": {"electrons_per_atom": 5.2, "centre_eV": -2.24, "lower_mark_eV": -4.7, "upper_mark_eV": -0.3}, "H 1s": {"electrons_per_atom": 0.3, "centre_eV": -7.05, "lower_mark_eV": -7.9, "upper_mark_eV": -5.1}, "Si 3p": {"electrons_per_atom": 0.9, "centre_eV": -6.2, "lower_mark_eV": -7.7, "upper_mark_eV": -3.7}, "O 2p": {"electrons_per_atom": 5.2, "centre_eV": -4.66, "lower_mark_eV": -7.6, "upper_mark_eV": -2.4}}, "shares_within_0.3_eV_of_the_valence_band_top_percent": {"Mn 3d": 55, "O 2p": 40, "the rest": 4}, "shares_within_0.3_eV_of_the_conduction_band_bottom_percent": {"O 2p": 6, "H 1s": 4, "the rest": 89}, "shares_of_the_highest_filled_state_percent": {"Mn 3d": 52, "O 2p": 45, "the rest": 3}, "shares_of_the_lowest_empty_state_percent": {"H 1s": 4, "O 2p": 3, "the rest": 92}}, "structure": {"cell": {"a": 11.755, "b": 5.297, "c": 8.177, "beta": 95.6}, "sites": [["Zn", "4e", 0.0801, 0.0649, 0.271], ["Zn", "4e", 0.2498, 0.0609, 0.6062], ["Mn", "4e", 0.4522, 0.7427, 0.3928], ["H", "4e", 0.3632, 0.2798, 0.9075], ["H", "4e", 0.3662, -0.0204, 0.1449], ["Si", "4e", 0.1704, 0.565, 0.4307], ["O", "4e", 0.0646, 0.0744, 0.8203], ["O", "4e", 0.139, 0.6391, 0.96], ["O", "4e", 0.1932, 0.0801, 0.1075], ["O", "4e", 0.2842, 0.5381, 0.3323], ["O", "4e", 0.3843, 0.0901, 0.4885], ["O", "4e", 0.4432, 0.5873, 0.6504]], "relaxed_in": "r²SCAN+U (U = 1.7 eV on Mn)", "starting_structure": "a measured one from the Crystallography Open Database"}, "ground_state": {"method": "r²SCAN+U", "program": "our DFT code", "energy_above_hull_meV_per_atom": 0, "magnetic_order": "antiferromagnetic"}, "notes_on_the_results": {"notes": ["The rest of the states lies in shells that aren't named, such as most elements' outer s, or in no orbital, as between the atoms. At the conduction-band bottom it is so large that the named shells are a poor description. Most metals' empty p shells aren't projected on, so their neighbours' counts and shares take in part of that weight."]}, "run_times": {"this_property": ["Our DFT code, r²SCAN+U single point with density of states (48 atoms, 45 k-points, 385-point k-mesh for the density of states, spin-polarised): 5.3 min on 16 vCPUs (AMD EPYC)."]}}